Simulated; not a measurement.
{"material": "amorphous Al₄₄Ti₃₃Si₁₇La₆ oxide", "nominal_atomic_percent": {"Al": 16.0, "La": 2.18, "O": 63.64, "Si": 6.18, "Ti": 12.0}, "how_its_cells_were_made": "The learned potential PET-MAD-S 1.6 cooled 6 melts of about 100 atoms (starting temperature 3000 to 3700 K) at 67 to 81 K/ps, with its pressure corrected to DFT's, to 45% of their starting temperature, and then to 300 K in a few ps. VASP, in r²SCAN+rVV10 without spin, then relaxed each glass's atoms and volume at 0 K. Springs kept the hot anions from pairing. So fast a quench leaves more disorder than a real glass has, and the composition may really crystallise or unmix.", "cell": "Number 6 of 6. One cell's values scatter about the glass's.", "atoms_in_the_cell": {"Al": 15, "La": 3, "O": 63, "Si": 6, "Ti": 12}, "structure": {"method": "A learned potential's quench, last relaxed in r²SCAN+rVV10 by our DFT code.", "cubic_cell_side_angstrom": 10.482, "positions_angstrom": {"Al": [[1.51, 0.65, 9.04], [1.37, 4.51, 7.47], [8.66, 9.42, 2.89], [2.16, 1.55, 6.49], [0.99, 10.4, 3.9], [4.81, 7.4, 7.21], [3.74, 4.39, 6.17], [3.61, 2.93, 1.14], [1.97, 0.79, 1.26], [6.43, 5.66, 9.56], [3.02, 8.77, 9.7], [3.45, 5.63, 9.54], [8.06, 3.5, 4.31], [8.58, 3.89, 1.05], [4.22, 10.42, 7.72]], "La": [[5.52, 1.19, 3.1], [1.14, 3.13, 3.79], [5.61, 7.67, 1.67]], "O": [[9.73, 2.6, 0.61], [4.62, 1.89, 0.01], [8.83, 10.42, 1.47], [6.34, 6.83, 8.1], [4.91, 9.41, 4.26], [2.12, 3.38, 6.2], [3.1, 1.5, 8.13], [8.53, 7.66, 2.64], [5.75, 4.1, 8.74], [9.21, 2.39, 5.09], [4.83, 3.68, 2.18], [3.42, 3.87, 10.1], [5.74, 10.08, 1.38], [8.33, 9.69, 6.3], [1.16, 7.14, 2.38], [3.48, 0.26, 6.01], [10.13, 4.1, 6.85], [9.92, 5.08, 1.15], [10.29, 10.24, 9.49], [3.35, 1.43, 2.18], [4.9, 5.83, 6.19], [3.35, 8.05, 6.05], [4.63, 9.69, 9.41], [8.03, 3.55, 2.62], [5.8, 5.76, 3.46], [3.17, 4.76, 7.89], [5.77, 1.48, 8.42], [7.24, 1.8, 0.15], [8.85, 1.98, 8.68], [7.41, 9.98, 9.55], [6.36, 3.1, 4.65], [0.56, 9.03, 6.49], [1.31, 1.2, 5.0], [7.29, 10.03, 3.76], [7.21, 7.26, 10.39], [1.55, 1.94, 10.39], [3.33, 8.04, 0.87], [5.46, 9.14, 7.09], [7.46, 2.89, 7.0], [3.56, 4.37, 4.39], [4.72, 2.99, 6.64], [6.07, 0.88, 5.74], [3.6, 6.14, 2.45], [2.03, 3.68, 1.76], [2.31, 9.32, 3.98], [6.69, 7.68, 5.29], [0.77, 4.2, 9.07], [4.96, 6.02, 10.45], [9.93, 9.54, 4.19], [0.01, 5.18, 4.12], [9.11, 8.03, 8.51], [1.11, 6.19, 6.76], [2.07, 5.9, 0.2], [9.97, 8.01, 0.5], [7.68, 4.42, 10.09], [1.19, 7.94, 9.08], [2.16, 10.11, 10.48], [0.64, 1.44, 7.53], [3.52, 7.27, 8.53], [2.54, 9.64, 8.08], [9.33, 7.36, 5.55], [0.74, 0.81, 2.46], [8.07, 5.04, 5.26]], "Si": [[2.46, 6.8, 1.47], [10.26, 8.59, 9.52], [4.42, 4.9, 3.13], [3.5, 9.38, 5.03], [9.62, 8.92, 5.72], [6.15, 2.43, 6.14]], "Ti": [[9.94, 6.81, 1.83], [9.54, 2.36, 6.93], [7.36, 8.27, 8.89], [6.46, 5.99, 5.17], [6.63, 9.6, 5.46], [9.91, 5.66, 5.66], [0.88, 3.73, 0.25], [1.8, 7.93, 7.27], [7.18, 2.79, 8.98], [8.96, 0.92, 0.01], [4.3, 2.88, 8.8], [5.8, 0.38, 10.24]]}}, "density": {"method": "The volume that VASP's r²SCAN+rVV10 gave after the learned potential's quench.", "known_error": "It was 4% from the measured density (root mean square) in 45 oxide glasses and dense films.", "g_per_cm3": 3.71}, "thermal_conductivity": {"method": "Calculated by the harmonic theory of Allen and Feldman, in r²SCAN+rVV10 without spin, by our plane-wave PAW DFT code. That relaxed the cell's atoms again at its volume, to 0.003 eV/Å, and found its force constants by perturbation theory, at 500 eV and Γ. They were interpolated to 4×4×4 wavevectors, with the long-ranged forces of the Born charges. A mode's diffusivity sums its couplings to the others by the heat flux, and we gave that sum's delta function a Gaussian's standard deviation of 1.4 meV, which is four spacings of the lower half of the modes. The modes have Bose–Einstein statistics, and the structure is frozen at every temperature. Anharmonicity, the long free paths of sound waves, any electrons' heat and a film's interfaces are left out.", "known_error": "It usually reads low, and it failed its check on films. For about 55 bulk oxide glasses at room temperature, it gave a median 0.8 of the measured value, and 0.65 to 1.1 for eight in ten. About a quarter of those were measured as diffusivities, which we multiplied by our own heat capacities. For 19 oxide and nitride films the median was 0.8 too, but that range was 0.5 to 1.6, and it predicted the changes between one laboratory's films no better than assuming none. In–Zn and In–Ga–Zn oxides read 0.45 to 0.75, and no oxide of Hf or Zr could be checked. Other temperatures are nearly unchecked, and the cold values can be much lower still, as Si₃N₄'s was at 100 K.", "at_300_k_w_per_m_k": 1.07, "along_x_y_and_z_at_300_k_w_per_m_k": [1.07, 1.07, 1.06], "by_temperature_w_per_m_k": {"100 K": 0.439, "150 K": 0.67, "200 K": 0.845, "250 K": 0.972, "300 K": 1.07, "400 K": 1.19, "500 K": 1.25, "600 K": 1.3}}, "dielectric_response": {"method": "Perturbation theory in r²SCAN+rVV10 by our DFT code, on a shifted 2×2×2 mesh, with the ions' part from the harmonic modes at Γ. One soft mode can dominate that part in a cell.", "known_error": "These weren't themselves checked against measurements. In 356 oxide cells both constants were a median 2% above those of a method in VASP, whose static constant erred by about 25% against measured oxides. That one was 1.6 to 1.8 times too high for five of nine films with much La or Zr, and only 0.4 to 0.6 of the four highest measured constants, those of Nb₂O₅, SrTa₂O₆, LaLuO₃ and a bismuth borate.", "electronic_dielectric_constant": 3.7, "static_dielectric_constant": 14.6, "mean_born_charges_e": {"Al": 3.0, "La": 4.25, "O": -2.12, "Si": 3.64, "Ti": 4.49}}, "run_times": ["r²SCAN+rVV10 relaxation, perturbation theory with a field and Allen–Feldman sums in our DFT code (99 atoms): 406 s on 16 vCPUs (AMD EPYC)."]}